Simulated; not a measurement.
{"material": "Sr on ZnO(0001)", "family": "contacts to zinc oxide and gallium oxide", "design": {"semiconductor": "ZnO", "face": "(0001)", "contact": "Sr"}, "name": "Sr on ZnO(0001)", "semiconductor": "ZnO", "semiconductor_face": "(0001)", "contact": "Sr", "contact_structure": "fcc", "contact_space_group": "Fm-3m", "spin": "none, so any magnetic order is left out", "terminating_element": null, "segregated_element": null, "method": "Periodic cells of alternating semiconductor and contact, each with two interfaces and its own orientation of the contact, which takes the strain. The learned potential PET-MAD chose each cell's endings and arrangement. Our DFT code then relaxed all but the semiconductor's middle in r²SCAN (PAW, 480 eV). A barrier joins r²SCAN's Fermi level to the bulk's HSE06 band edges through the electrostatic potential in that middle, with spin–orbit coupling in the valence edge. It is the named face's, and the interface energy is the mean of that face's and the opposite one's. The interface energy is against the bulk semiconductor and the strained contact, whose strain energy is the learned potential's, at the chemical potentials given, which are in the middle of any range that is left free, and against the pure element for any added atoms. That with no reservoir has each cell at the potentials that favour it least, of those that the two crystals allow. A relaxation has settled once its forces are under 0.12 eV/Å and the next step promises under 0.03 eV, or once they are under 0.35 eV/Å and two steps have gained under 0.03 eV.", "check_against_measurements": {"summary": "This method failed its comparison with measurements on such contacts. Against published electron barriers of 28 contacts on ZnO and β-Ga₂O₃, it was 0.57 eV off (root mean square), and 0.28 eV too low on average. The difference between two contacts was 0.75 eV off, which is worse than the 0.25 eV of predicting none, as it makes barriers vary with the metal far more than measured ones do. Compounds and interface energies are unchecked. That comparison came before the search was made to favour stoichiometric faces, and a rerun of most of its cases was still worse than predicting none. The calculated gaps of ZnO and β-Ga₂O₃ are only 2.50 and 4.19 eV, against a measured 3.35 (as quoted in Allen's thesis, University of Canterbury, 2008) and 4.88 (as quoted by Mock et al., Physical Review B 96, 245205, 2017), so hole barriers are probably too low. So these values are this method's, and aren't known to be a real contact's.", "properties": {}}, "notes": ["on this polar face the barrier is rough, as the potential's slope in the semiconductor's middle is followed in a straight line to the face", "every interface is clean and at 0 K; the search lets the outer 3 to 4 Å of each crystal mix, which for a reactive metal can take up most or all of the contact, as that may be only 11 Å thick", "the search is short and can miss the lowest arrangement, and the barriers have no image lowering or band bending", "the k-mesh is shifted to leave out the zone's centre, so states at a band's very edge aren't sampled; a negative barrier means that the Fermi level lies in the band, and its size is rough", "VASP supplied the band edges' small steps from the k-mesh to the true extrema, and the spin–orbit shift", "in choosing the cells, any more or less O than a stoichiometric face has was priced at whichever end of the semiconductor's range of chemical potentials favours it least", "the search could add or remove outer atoms, so the element that meets the contact needn't be the one that usually ends this face"], "caution": "Some of these results are doubtful; see the notes after them.", "electron_barrier_eV": -1.13, "hole_barrier_eV": 3.63, "hse06_band_gap_eV": 2.5, "interface_energy_J_per_m2": -3.68, "interface_energy_with_no_reservoir_J_per_m2": -2.04, "values_are": "means over the cells", "cells_without_a_result": 0, "barrier_standard_error_eV": 0.27, "barrier_standard_error_is": "from the 0.27 eV by which such a contact's cells usually scatter", "chemical_potentials_against_the_elements_eV": {"Zn": -1.64, "O": -1.64, "Sr": 0.0}, "cells": [{"contact_face": "(111)", "contact_strains_percent": [-0.7, -0.7], "area_angstrom2": 63.6, "formula": "O70Sr21Zn62", "electron_barrier_eV": -1.13, "hole_barrier_eV": 3.63, "interface_energy_J_per_m2": -3.68, "rough_electron_barrier_at_the_opposite_face_eV": 0.49, "depth_of_the_deepest_atom_whose_bonding_differs_from_the_bulks_angstrom": 5.4, "k_mesh": [4, 4, 1], "largest_force_eV_per_angstrom": 0.101, "relaxation_settled": true, "thickest_mixed_layer_angstrom": 3.9, "contact_atoms": 21, "contact_atoms_over_3.6_angstrom_from_the_semiconductors": 6, "structure_from_the_learned_potential": {"lattice_angstrom": [[-1.619, 8.415, 0.0], [-6.478, -5.61, 0.0], [-1.341, -3.916, 39.185]], "species": ["O", "Sr", "Sr", "Sr", "O", "O", "O", "O", "O", "O", "O", "Sr", "Zn", "Zn", "Zn", "Zn", "Zn", "Zn", "O", "O", "O", "O", "O", "O", "O", "Zn", "Zn", "Zn", "Zn", "Zn", "Zn", "Zn", "O", "O", "O", "O", "O", "O", "O", "Zn", "Zn", "Zn", "Zn", "Zn", "Zn", "Zn", "O", "O", "O", "O", "O", "O", "O", "Zn", "Zn", "Zn", "Zn", "Zn", "Zn", "Zn", "O", "O", "O", "O", "O", "O", "O", "Zn", "Zn", "Zn", "Zn", "Zn", "Zn", "Zn", "O", "O", "O", "O", "O", "O", "O", "Zn", "Zn", "Zn", "Zn", "Zn", "Zn", "Zn", "O", "O", "O", "O", "O", "O", "O", "Zn", "Zn", "Zn", "Zn", "Zn", "Zn", "Zn", "Zn", "Zn", "Zn", "Zn", "Zn", "O", "O", "O", "O", "Zn", "O", "O", "O", "Zn", "Zn", "Zn", "Zn", "Zn", "O", "Zn", "Zn", "O", "O", "O", "Zn", "O", "O", "Sr", "Sr", "O", "Sr", "Sr", "Sr", "O", "O", "O", "O", "O", "O", "Sr", "Sr", "Sr", "Sr", "Sr", "Sr", "Sr", "Sr", "Sr", "Sr", "Sr", "Sr"], "cartesian_positions_angstrom": [[-4.887, -2.786, -13.912], [-6.893, 3.543, -12.659], [-2.863, -2.139, -12.666], [-6.476, -1.39, -12.679], [-5.226, 2.997, -11.089], [-3.219, -0.42, -11.096], [-1.267, 3.033, -11.088], [-4.857, -2.807, -10.956], [-3.243, 5.504, -10.759], [-6.387, 0.052, -10.764], [-0.089, 0.06, -10.754], [-3.236, 1.867, -10.593], [-1.59, -1.007, -10.116], [-6.554, 1.88, -10.111], [-1.572, 4.739, -10.108], [-4.927, 4.65, -10.088], [-6.461, -3.664, -10.089], [-4.806, -0.986, -10.1], [-3.238, 1.871, -8.163], [-1.624, -0.938, -8.157], [-1.612, 4.675, -8.153], [-6.478, 1.877, -8.155], [-4.872, 4.663, -8.149], [-6.481, -3.718, -8.149], [-4.839, -0.94, -8.157], [-3.242, 5.603, -7.517], [-0.006, 0.008, -7.519], [-6.466, 0.001, -7.518], [-3.227, 0.025, -7.505], [-1.649, 2.803, -7.503], [-4.842, 2.782, -7.502], [-4.858, -2.802, -7.483], [-4.858, -2.803, -5.525], [-6.475, 0.003, -5.546], [-3.238, 0.0, -5.537], [-4.861, 2.806, -5.534], [-0.003, 0.003, -5.547], [-1.619, 2.808, -5.534], [-3.239, 5.609, -5.545], [-6.482, -3.742, -4.902], [-1.617, 4.678, -4.906], [-4.859, -0.929, -4.902], [-6.482, 1.871, -4.906], [-1.619, -0.937, -4.906], [-3.24, 1.87, -4.902], [-4.855, 4.673, -4.902], [-6.478, -3.74, -2.929], [-1.619, 4.675, -2.929], [-4.858, -0.935, -2.929], [-6.478, 1.87, -2.929], [-1.619, -0.935, -2.929], [-3.239, 1.87, -2.929], [-4.858, 4.675, -2.929], [-4.858, -2.805, -2.296], [-6.478, 0.0, -2.296], [-3.239, 0.0, -2.296], [-4.858, 2.805, -2.296], [0.0, 0.0, -2.296], [-1.619, 2.805, -2.296], [-3.239, 5.61, -2.296], [-4.858, -2.805, -0.316], [-6.478, 0.0, -0.316], [-3.239, 0.0, -0.316], [-4.858, 2.805, -0.316], [0.0, 0.0, -0.316], [-1.619, 2.805, -0.316], [-3.239, 5.61, -0.316], [-6.478, -3.74, 0.316], [-1.619, 4.675, 0.316], [-4.858, -0.935, 0.316], [-6.478, 1.87, 0.316], [-1.619, -0.935, 0.316], [-3.239, 1.87, 0.316], [-4.858, 4.675, 0.316], [-6.478, -3.74, 2.296], [-1.619, 4.675, 2.296], [-4.858, -0.935, 2.296], [-6.478, 1.87, 2.296], [-1.619, -0.935, 2.296], [-3.239, 1.87, 2.296], [-4.858, 4.675, 2.296], [-4.858, -2.805, 2.929], [-6.478, 0.0, 2.929], [-3.239, 0.0, 2.929], [-4.858, 2.805, 2.929], [0.0, 0.0, 2.929], [-1.619, 2.805, 2.929], [-3.239, 5.61, 2.929], [-4.84, -2.783, 5.013], [-6.486, 0.029, 4.89], [-3.272, -0.016, 5.023], [-4.805, 2.822, 4.904], [-0.054, -0.015, 4.907], [-1.604, 2.754, 4.913], [-3.274, 5.626, 4.924], [-6.439, -3.77, 5.421], [-1.598, 4.727, 5.611], [-4.941, -0.893, 5.64], [-6.461, 1.878, 5.626], [-1.648, -0.946, 5.518], [-3.234, 1.857, 5.535], [-4.853, 4.658, 5.56], [-5.165, 2.526, 7.661], [-1.406, 3.126, 7.438], [-2.826, 5.322, 7.678], [-7.74, 2.526, 7.629], [-4.815, -2.782, 8.211], [-4.925, -0.931, 7.674], [-3.229, 1.881, 7.776], [-4.761, 4.59, 7.803], [-1.463, -1.088, 7.905], [-3.238, -0.065, 8.294], [-6.49, -3.842, 7.907], [-6.456, 1.684, 8.947], [-1.676, 4.405, 9.1], [-6.4, -0.256, 8.874], [-2.808, 2.733, 9.572], [-4.88, 4.75, 9.922], [-1.322, -1.107, 10.043], [-6.368, -3.9, 10.015], [-3.162, -0.358, 10.27], [-6.238, 1.899, 10.862], [-1.587, 4.545, 11.213], [-4.466, 2.959, 10.676], [-6.134, -0.27, 11.002], [-6.434, -5.675, 11.112], [-4.579, -1.648, 10.918], [-3.372, 5.595, 10.956], [-1.447, 2.468, 11.018], [-3.311, 1.208, 12.083], [-4.448, 4.202, 12.817], [-4.286, -2.034, 13.017], [-6.297, -3.886, 12.985], [-1.542, -1.446, 13.078], [-6.054, -0.273, 13.42], [-1.934, 4.716, 13.312], [-5.336, 2.009, 13.34], [-1.757, 0.782, 13.785], [-5.431, -4.292, 15.269], [-1.902, -1.854, 15.47], [-6.09, -0.291, 16.03], [-4.303, -2.196, 15.709], [-1.227, 0.493, 15.996], [-5.639, 2.246, 15.721], [-2.064, 4.77, 15.791], [-5.275, -4.492, 19.467], [-1.998, -1.74, 19.424], [-6.029, -0.299, 18.523], [-2.914, 2.536, 19.338], [-7.842, 1.712, 23.032], [-4.558, 4.508, 22.855], [-7.047, -2.508, 22.653], [-3.863, 0.312, 22.606]]}, "structure_relaxed_in_r2scan": {"lattice_angstrom": [[-1.619, 8.415, 0.0], [-6.478, -5.61, 0.0], [-1.419, -3.887, 39.33]], "species": ["O", "Sr", "Sr", "Sr", "O", "O", "O", "O", "O", "O", "O", "Sr", "Zn", "Zn", "Zn", "Zn", "Zn", "Zn", "O", "O", "O", "O", "O", "O", "O", "Zn", "Zn", "Zn", "Zn", "Zn", "Zn", "Zn", "O", "O", "O", "O", "O", "O", "O", "Zn", "Zn", "Zn", "Zn", "Zn", "Zn", "Zn", "O", "O", "O", "O", "O", "O", "O", "Zn", "Zn", "Zn", "Zn", "Zn", "Zn", "Zn", "O", "O", "O", "O", "O", "O", "O", "Zn", "Zn", "Zn", "Zn", "Zn", "Zn", "Zn", "O", "O", "O", "O", "O", "O", "O", "Zn", "Zn", "Zn", "Zn", "Zn", "Zn", "Zn", "O", "O", "O", "O", "O", "O", "O", "Zn", "Zn", "Zn", "Zn", "Zn", "Zn", "Zn", "Zn", "Zn", "Zn", "Zn", "Zn", "O", "O", "O", "O", "Zn", "O", "O", "O", "Zn", "Zn", "Zn", "Zn", "Zn", "O", "Zn", "Zn", "O", "O", "O", "Zn", "O", "O", "Sr", "Sr", "O", "Sr", "Sr", "Sr", "O", "O", "O", "O", "O", "O", "Sr", "Sr", "Sr", "Sr", "Sr", "Sr", "Sr", "Sr", "Sr", "Sr", "Sr", "Sr"], "cartesian_positions_angstrom": [[-4.914, -2.782, -13.886], [-6.888, 3.549, -12.669], [-2.897, -2.156, -12.649], [-6.487, -1.39, -12.685], [-5.24, 3.002, -11.066], [-3.214, -0.428, -11.071], [-1.26, 3.042, -11.068], [-4.853, -2.808, -10.925], [-3.249, 5.502, -10.722], [-6.386, 0.045, -10.732], [-0.085, 0.064, -10.732], [-3.239, 1.869, -10.663], [-1.586, -1.01, -10.113], [-6.56, 1.882, -10.109], [-1.57, 4.739, -10.1], [-4.929, 4.648, -10.067], [-6.459, -3.664, -10.083], [-4.808, -0.986, -10.09], [-3.238, 1.871, -8.188], [-1.623, -0.938, -8.14], [-1.613, 4.673, -8.133], [-6.478, 1.876, -8.139], [-4.874, 4.661, -8.12], [-6.48, -3.717, -8.131], [-4.838, -0.942, -8.135], [-3.242, 5.605, -7.519], [-0.004, 0.009, -7.522], [-6.466, 0.001, -7.521], [-3.226, 0.032, -7.514], [-1.654, 2.799, -7.51], [-4.836, 2.775, -7.508], [-4.86, -2.802, -7.475], [-4.858, -2.804, -5.512], [-6.474, 0.002, -5.54], [-3.236, 0.002, -5.535], [-4.858, 2.802, -5.531], [-0.003, 0.002, -5.542], [-1.622, 2.806, -5.532], [-3.238, 5.608, -5.538], [-6.484, -3.741, -4.906], [-1.616, 4.678, -4.911], [-4.856, -0.927, -4.906], [-6.482, 1.872, -4.911], [-1.619, -0.937, -4.911], [-3.238, 1.87, -4.905], [-4.853, 4.671, -4.906], [-6.478, -3.74, -2.929], [-1.619, 4.675, -2.929], [-4.858, -0.935, -2.929], [-6.478, 1.87, -2.929], [-1.619, -0.935, -2.929], [-3.239, 1.87, -2.929], [-4.858, 4.675, -2.929], [-4.858, -2.805, -2.296], [-6.478, 0.0, -2.296], [-3.239, 0.0, -2.296], [-4.858, 2.805, -2.296], [0.0, 0.0, -2.296], [-1.619, 2.805, -2.296], [-3.239, 5.61, -2.296], [-4.858, -2.805, -0.316], [-6.478, 0.0, -0.316], [-3.239, 0.0, -0.316], [-4.858, 2.805, -0.316], [0.0, 0.0, -0.316], [-1.619, 2.805, -0.316], [-3.239, 5.61, -0.316], [-6.478, -3.74, 0.316], [-1.619, 4.675, 0.316], [-4.858, -0.935, 0.316], [-6.478, 1.87, 0.316], [-1.619, -0.935, 0.316], [-3.239, 1.87, 0.316], [-4.858, 4.675, 0.316], [-6.478, -3.74, 2.296], [-1.619, 4.675, 2.296], [-4.858, -0.935, 2.296], [-6.478, 1.87, 2.296], [-1.619, -0.935, 2.296], [-3.239, 1.87, 2.296], [-4.858, 4.675, 2.296], [-4.858, -2.805, 2.929], [-6.478, 0.0, 2.929], [-3.239, 0.0, 2.929], [-4.858, 2.805, 2.929], [0.0, 0.0, 2.929], [-1.619, 2.805, 2.929], [-3.239, 5.61, 2.929], [-4.848, -2.777, 5.018], [-6.487, 0.04, 4.894], [-3.28, -0.008, 5.012], [-4.817, 2.835, 4.904], [-0.032, -0.011, 4.901], [-1.636, 2.759, 4.891], [-3.278, 5.637, 4.914], [-6.466, -3.757, 5.39], [-1.603, 4.728, 5.602], [-4.944, -0.88, 5.677], [-6.453, 1.88, 5.655], [-1.644, -0.927, 5.516], [-3.253, 1.865, 5.582], [-4.851, 4.668, 5.579], [-5.173, 2.508, 7.754], [-1.334, 3.155, 7.455], [-2.827, 5.366, 7.691], [-7.721, 2.536, 7.704], [-4.799, -2.786, 8.201], [-4.934, -0.916, 7.723], [-3.225, 1.889, 7.811], [-4.744, 4.59, 7.8], [-1.448, -1.068, 7.986], [-3.235, -0.05, 8.327], [-6.492, -3.846, 8.016], [-6.45, 1.725, 9.105], [-1.665, 4.423, 9.055], [-6.362, -0.211, 8.974], [-2.807, 2.799, 9.562], [-4.869, 4.814, 9.952], [-1.319, -1.079, 10.059], [-6.419, -3.919, 10.037], [-3.183, -0.375, 10.299], [-6.25, 1.984, 11.053], [-1.596, 4.552, 11.24], [-4.427, 3.044, 10.664], [-6.135, -0.392, 11.006], [-6.499, -5.621, 11.158], [-4.567, -1.71, 10.943], [-3.331, 5.628, 10.966], [-1.459, 2.501, 11.009], [-3.334, 1.242, 12.035], [-4.455, 4.239, 12.862], [-4.272, -2.049, 12.984], [-6.359, -3.853, 13.006], [-1.541, -1.402, 13.077], [-6.05, -0.323, 13.435], [-1.921, 4.72, 13.313], [-5.576, 2.025, 13.068], [-1.85, 0.827, 13.792], [-5.467, -4.304, 15.208], [-1.912, -1.838, 15.407], [-6.065, -0.294, 15.966], [-4.284, -2.239, 15.759], [-1.292, 0.492, 16.015], [-5.748, 2.232, 15.651], [-2.075, 4.815, 15.806], [-5.3, -4.486, 19.543], [-1.968, -1.709, 19.566], [-5.996, -0.289, 18.464], [-2.949, 2.572, 19.336], [-7.853, 1.77, 23.2], [-4.577, 4.518, 22.965], [-7.062, -2.426, 22.639], [-3.866, 0.36, 22.629]]}}], "notes_on_the_results": {"notes": ["in cell 1 one or more of the contact's atoms have at least four O neighbours, as in their oxide, which the mixed layer's thickness can miss; the barrier is that of this reacted interface", "in cell 1 the two interfaces together hold much more O than the semiconductor's formula gives, as the search could add and remove atoms; a real contact with less O to draw on could have another barrier", "at electron barriers under 0.37 eV the Fermi level is inside r²SCAN's own conduction band, whose electrons may hold the barrier up", "in its cell the two crystals have mixed, so the interface isn't abrupt: the barrier there is that of the mixed layer found, and not of the contact's own crystal and face, and the interface energy includes the heat of that reaction, as far as this thin cell and short search let it go", "the search could add or remove atoms at the chemical potentials given, as if from a reservoir, and the interface energy includes what that gained; had the two crystals been their only source, with pure elements left over, the same cells would give −2.04 J/m², or less if those elements reacted in turn"]}, "run_times": ["structure search with the learned potential PET-MAD (153 atoms): 631 s on 16 vCPUs (AMD EPYC).", "r²SCAN relaxation in our DFT code (153 atoms): 178 s on 16 vCPUs (AMD EPYC).", "r²SCAN single point in our DFT code (153 atoms): 1,838 s on 16 vCPUs (Intel Xeon)."]}